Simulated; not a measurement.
{"formula": "Sr2PtGa4Sn2", "space_group": "I4/mmm", "property": "plasma frequency and Fermi velocity", "method": {"name": "r²SCAN", "program": "The DFT code and BoltzTraP2 26.3.1", "known_error": "In our tests on 28 metals, its plasma frequencies missed the measured ones by 13% in the median and were mostly too high, most of all in the magnets Fe and FeSn, at 1.7 and 2.6 times the measured."}, "notes": ["BoltzTraP2 interpolated the bands from 641 irreducible k-points. The sums over the Fermi surface are at 300 K, without spin–orbit coupling. The plasma frequency is Drude's, unscreened. All electrons are taken to have one mean free path λ, which isn't calculated. Correlations that make electrons heavier are left out."], "structure": {"cell": {"a": 6.622, "c": 9.442}, "sites": [["Sr", "4d", 0, 0.5, 0.25], ["Pt", "2a", 0, 0, 0], ["Ga", "8h", 0.2777, 0.2777, 0], ["Sn", "4e", 0, 0, 0.2914]], "relaxed_in": "r²SCAN", "starting_structure": "a calculated one from the Alexandria database"}, "values": {"plasma_frequency_eV": 4.17, "rms_fermi_velocity_1e5_m_per_s": 7.19, "resistivity_times_mean_free_path_1e-16_ohm_m2": 21.7, "lowest_plasma_frequency_eV": 4.11, "highest_plasma_frequency_eV": 4.28, "resistivity_times_mean_free_path_along_best_axis_1e-16_ohm_m2": 20.1, "resistivity_times_mean_free_path_along_worst_axis_1e-16_ohm_m2": 22.5}, "ground_state": {"method": "r²SCAN", "program": "dft", "energy_above_hull_meV_per_atom": 134, "magnetic_order": "none"}, "notes_on_the_results": {"notes": ["The plasma frequency is 4.11 eV in the ab plane and 4.28 along c, with a root mean square of 4.17. On their own k-mesh, these sums have 0.30 states per eV and atom at the Fermi level.", "The resistivity times λ is 22.5 × 10⁻¹⁶ Ω m² in the ab plane and 20.1 along c, with a harmonic mean of 21.7."]}, "run_times": {"this_property": ["r²SCAN single point with band energies (9 atoms, 6×6×6 k-mesh, bands at 40 k-points): 20 s on 4 vCPUs (AMD EPYC).", "r²SCAN single point with band energies, 6 runs (9 atoms, 6×6×6 k-mesh): from 10 s (bands at 102 k-points) to 19 s (bands at 320 k-points) on 16 vCPUs (AMD EPYC), summing to 94 s.", "BoltzTraP2, band interpolation and Boltzmann transport, 4 runs (9 atoms, 4 bands): from 7 s (40 irreducible k-points) to 12 s (641 irreducible k-points) on 4 vCPUs (AMD EPYC), summing to 35 s.", "Together these used 29 vCPU-minutes."]}}